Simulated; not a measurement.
{"formula": "TlSmP2Se6", "space_group": "P2_1", "property": "dielectric response", "method": {"name": "r²SCAN perturbation theory for the field, and r²SCAN+rVV10 finite displacements for the vibrations, at 0 K", "program": "our DFT code", "known_error": "In our tests against measurements, in r²SCAN, electronic permittivities of main-group and closed-shell compounds were typically 4% too high (65 crystals), and static ones under 20 were 4% off (85, mostly measured at room temperature), but no tested crystal had 4f in the core without being an oxide."}, "notes": ["The indices and the reflectance, at normal incidence, hold well below the gap and above the vibrations, and the polarisability is by Clausius and Mossotti's relation. A single permittivity is a mean over directions, and the single index and the reflectance follow from the mean electronic permittivity. The principal indices are listed lowest first, and the birefringence is their spread.", "Tensors have x along a and y in the plane of a and b, and a Born tensor is that of the atom at its site's listed position, with a row for each direction of the field. An element's sites are numbered in the structure's order.", "The listed frequencies are harmonic, at Γ and transverse, with each degenerate set given once. Stability away from Γ wasn't calculated.", "The static permittivity is for a cell that keeps its shape, so it leaves out any part from a piezoelectric strain.", "The values leave out spin–orbit coupling.", "The remaining notes are on the crystal's structure and ground state.", "Sm is calculated as trivalent, with its 4f electrons held in the core, so their moment and levels are left out. Its PAW file is pslibrary's, regenerated with an added f projector that was set by agreement with VASP.", "Sm's empty 4f level may really lie below the conduction band, and narrow the gap.", "The gap in r²SCAN+rVV10 is typically 20 to 30% too narrow, by our tests.", "The ground state's values with spin–orbit coupling are our DFT code's without it, plus the changes that VASP finds in r²SCAN, since our DFT code can't add it with our PAW files that hold 4f electrons in the core."], "values": {"static_permittivity": 12.4, "electronic_permittivity": 7.46, "ionic_permittivity": 4.93, "refractive_index": 2.73, "principal_refractive_indices": [2.711, 2.72, 2.762], "birefringence": 0.051, "reflectance_below_the_gap": 0.215, "electronic_polarisability_Å3_per_formula_unit": 42.8, "static_permittivity_tensor": [[13.4, 0, 0.6], [0, 11.6, 0], [0.6, 0, 12.1]], "electronic_permittivity_tensor": [[7.45, 0, 0.1], [0, 7.35, 0], [0.1, 0, 7.57]], "born_charges_e": [{"site": "Tl", "mean": 2.15, "tensor": [[2.21, 0.01, 0.25], [0.09, 2.01, -0.01], [0.09, 0.32, 2.24]]}, {"site": "Sm", "mean": 3.61, "tensor": [[3.9, 0.29, 0.19], [0.34, 3.64, 0.37], [-0.1, 0.61, 3.3]]}, {"site": "P1", "mean": 1.73, "tensor": [[2.54, -0.54, 0.35], [-0.46, 1.65, 0.46], [0.32, 0.02, 0.99]]}, {"site": "P2", "mean": 2.02, "tensor": [[1.47, -0.34, 0.03], [-0.64, 1.66, 0.68], [0.31, 0.61, 2.92]]}, {"site": "Se1", "mean": -1.63, "tensor": [[-1.86, 0.14, 0.23], [0.23, -1.28, -0.19], [0.13, -0.34, -1.75]]}, {"site": "Se2", "mean": -1.53, "tensor": [[-1.16, 0.35, -0.49], [0.44, -1.77, -0.18], [-0.43, 0.08, -1.64]]}, {"site": "Se3", "mean": -1.43, "tensor": [[-2.01, -0.41, -0.03], [-0.48, -1.35, 0.2], [0.02, 0.05, -0.92]]}, {"site": "Se4", "mean": -1.75, "tensor": [[-1.61, -0.13, 0.3], [-0.17, -1.26, -0.59], [0.23, -0.73, -2.4]]}, {"site": "Se5", "mean": -1.65, "tensor": [[-1.86, 0.37, -0.42], [0.49, -2.05, 0.38], [-0.34, 0.19, -1.06]]}, {"site": "Se6", "mean": -1.52, "tensor": [[-1.63, -0.44, -0.42], [-0.25, -1.26, 0.07], [-0.23, -0.13, -1.68]]}], "infrared_active_frequencies_cm-1": [34, 36, 37, 42, 44, 51, 63, 64, 66, 66, 73, 75, 76, 82, 86, 87, 89, 91, 98, 98, 101, 102, 102, 115, 116, 119, 119, 125, 126, 128, 132, 138, 142, 148, 149, 154, 157, 159, 160, 167, 168, 181, 185, 220, 222, 293, 293, 426, 431, 433, 440, 450, 452, 471, 475, 499, 503], "permittivity_that_each_adds": [0.09, 0.31, 0.0, 0.22, 0.08, 0.67, 0.04, 0.25, 0.0, 0.3, 0.06, 0.09, 0.21, 0.29, 0.04, 0.29, 0.02, 0.04, 0.06, 0.01, 0.01, 0.0, 0.11, 0.16, 0.12, 0.08, 0.06, 0.01, 0.15, 0.0, 0.02, 0.03, 0.2, 0.0, 0.01, 0.05, 0.03, 0.14, 0.07, 0.0, 0.05, 0.06, 0.1, 0.01, 0.01, 0.05, 0.03, 0.11, 0.01, 0.03, 0.03, 0.01, 0.0, 0.0, 0.03, 0.07, 0.03], "other_optical_frequencies_cm-1": [], "highest_polar_longitudinal_frequency_cm-1": 506}, "structure": {"cell": {"a": 6.797, "b": 7.61, "c": 10.147, "beta": 90.78}, "sites": [["Tl", "2a", 0.1865, 0, 0.4923], ["Sm", "2a", 0.2876, 0.7809, 0.9979], ["P", "2a", 0.1874, 0.2876, 0.8211], ["P", "2a", 0.3104, 0.5066, 0.6991], ["Se", "2a", 0.0889, 0.6926, 0.2617], ["Se", "2a", 0.0969, 0.7151, 0.7275], ["Se", "2a", 0.1347, 0.4085, 0.0168], ["Se", "2a", 0.3487, 0.411, 0.5035], ["Se", "2a", 0.4242, 0.0887, 0.8231], ["Se", "2a", 0.4275, 0.0887, 0.1805]], "relaxed_in": "r²SCAN+rVV10", "starting_structure": "a calculated one from the Materials Project"}, "ground_state": {"method": "r²SCAN+rVV10", "program": "our DFT code", "energy_above_hull_meV_per_atom": 0, "magnetic_order_without_4f_moments": "none"}, "notes_on_the_results": {"notes": ["Of the 4.93 that the ions add to the mean permittivity, 0.67 comes from the vibration at 51 cm⁻¹ (kinetic energy 71% Tl and 23% Se). The lowest vibration that adds 0.1 or more is at 36 cm⁻¹ (65% Tl and 24% Se), and adds 0.31. The polar vibrations' mean frequency, weighted by what each adds and taken over inverse squares, is 68 cm⁻¹. That leaves out those under 36 cm⁻¹, which together add only 0.09.", "The lowest optical vibration's kinetic energy is 76% Tl and 20% Se, and the highest one's 85% P and 15% Se."]}, "run_times": {"this_property": ["Our DFT code, r²SCAN+rVV10 finite-difference Γ-point phonons with their ground state (20 atoms, 36 k-points): 86 min on 16 vCPUs (Intel Xeon).", "Our DFT code, r²SCAN DFPT permittivity and Born charges with their ground state (20 atoms, 36 k-points, 4×4×4 k-mesh for the field's response in a reduced basis): 6.9 min on 16 vCPUs (Intel Xeon).", "Together these used 25 vCPU-hours."]}}